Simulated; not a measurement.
{"formula": "CaLa2ZnN", "space_group": "P4/mmm", "property": "plasma frequency and Fermi velocity", "method": {"name": "r²SCAN+rVV10", "program": "The DFT code and BoltzTraP2 26.3.1", "known_error": "In our tests on 28 metals, its plasma frequencies missed the measured ones by 13% in the median and were mostly too high, most of all in the magnets Fe and FeSn, at 1.7 and 2.6 times the measured."}, "notes": ["BoltzTraP2 interpolated the bands from 165 irreducible k-points. The sums over the Fermi surface are at 300 K, without spin–orbit coupling. The plasma frequency is Drude's, unscreened. All electrons are taken to have one mean free path λ, which isn't calculated. Correlations that make electrons heavier are left out."], "structure": {"cell": {"a": 5.071, "c": 4.814}, "sites": [["Ca", "1a", 0, 0, 0], ["La", "2e", 0, 0.5, 0.5], ["Zn", "1c", 0.5, 0.5, 0], ["N", "1b", 0, 0, 0.5]], "relaxed_in": "r²SCAN+rVV10", "starting_structure": "a calculated one from the Alexandria database"}, "values": {"plasma_frequency_eV": 3.62, "rms_fermi_velocity_1e5_m_per_s": 3.96, "resistivity_times_mean_free_path_1e-16_ohm_m2": 15.5, "lowest_plasma_frequency_eV": 3.49, "highest_plasma_frequency_eV": 3.86, "resistivity_times_mean_free_path_along_best_axis_1e-16_ohm_m2": 14.9, "resistivity_times_mean_free_path_along_worst_axis_1e-16_ohm_m2": 15.8}, "ground_state": {"method": "r²SCAN+rVV10", "program": "dft", "energy_above_hull_meV_per_atom": 55, "magnetic_order": "none"}, "notes_on_the_results": {"notes": ["The plasma frequency is 3.49 eV in the ab plane and 3.86 along c, with a root mean square of 3.62. On their own k-mesh, these sums have 0.79 states per eV and atom at the Fermi level.", "The resistivity times λ is 15.8 × 10⁻¹⁶ Ω m² in the ab plane and 14.9 along c, with a harmonic mean of 15.5."]}, "run_times": {"this_property": ["r²SCAN+rVV10 single point with band energies, 2 runs (5 atoms, 360 k-points): 12 s (bands at 70 k-points) and 14 s (bands at 165 k-points) on 4 vCPUs (AMD EPYC).", "r²SCAN+rVV10 single point with band energies (5 atoms, 360 k-points, bands at 320 k-points): 10 s on 16 vCPUs (AMD EPYC).", "BoltzTraP2, band interpolation and Boltzmann transport, 2 runs (5 atoms, 5 bands): 4 s (165 irreducible k-points) and 5 s (70 irreducible k-points) on 4 vCPUs (AMD EPYC).", "Together these used 5.0 vCPU-minutes."]}}